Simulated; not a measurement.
{"material": "amorphous Ga₀.₆Si₀.₄O₁.₇ on 4H-SiC", "family": "amorphous insulators on GaN and silicon carbide", "design": {"channel": "4H-SiC", "host": "Ga", "guest": "Si", "share": 0.4, "nitrogen": 0}, "what": "one periodic stack of amorphous Ga₀.₆Si₀.₄O₁.₇ and 4H-SiC(0001), with two interfaces", "formula": "Ga24C120H24O80Si136", "method": "Quenched from the melt with the learned potential PET-MAD, and partly relaxed in r²SCAN with the channel's inner planes held. The barriers use this stack's line-up, HSE06 edges for the channel, and dielectric-dependent PBE0 edges for the vibrating glass. The channel is two mirrored halves, whose backs are capped with hydrogen and face each other across a gap.", "check_against_measurements": {"summary": "Barriers for holes were compared with 18 photoemission values from three groups, mostly of simple oxides on GaN. A change of insulator within one group's values was 0.63 eV off, against 1.03 eV for predicting no change, but among the metal oxides alone it was hardly better than predicting no change. Barriers for electrons failed the same check (1.6 eV off, no better than no change), and oxynitrides, the interface's own dipole and the other properties are unchecked.", "properties": {"barrier for holes": {"bar": "missed, with an error in a change of 0.63 eV, where 0.5 was allowed and predicting no change gives 1.03", "least_change_taken_as_resolved": "0.65 eV"}}, "failed": {"barrier for electrons": "an error in a change of 1.63 eV, against a bar of 0.50 and 1.60 for predicting no change"}}, "known_limit": "Against 12 measured cases on GaN and SiC, ten of this method's conduction edges were within about 0.8 eV, as often high as low. MgO's was about 3 eV too low, and that of an oxide of Al and Ti 1.5 eV too high. So a change in the barrier for electrons between insulators was no better than predicting none.", "caveats": ["By our own rule, a cell is partly crystallised if its cations' strongest Bragg peak is over half a perfect crystal's. Glassy ones have 0.15 to 0.4 of it, and some lie between.", "The hybrid's gaps of these glasses can miss those of real films by about 2 eV either way. Silica's is 9.9 eV against a measured 8.9 (Afanas'ev and Stesmans, 2000), and MgO's barriers on GaN are 2.3 eV for holes and 0.1 for electrons, against a measured 1.2 and 2.8 (Supardan and colleagues, 2019)."], "quench_ps": 13.8, "partly_crystallised": false, "strongest_bragg_peak_of_the_cations": 0.213, "barriers_ev": {"electrons": -0.171, "holes": 3.421}, "r2scan_gap_at_one_k_point_ev": 2.202, "largest_force_left_ev_angstrom": 0.186, "structure_from_learned_potential": {"lattice_angstrom": [[9.228, 5.328, 0.0], [-9.228, 5.328, 0.0], [0.0, 0.0, 47.782]], "sites_fractional": [["Si", 0.0017, 0.4993, 0.5756], ["Si", 0.1677, 0.8331, 0.5728], ["Si", 0.9969, 0.0019, 0.5735], ["Si", 0.1674, 0.3371, 0.571], ["Si", 0.3301, 0.6675, 0.5724], ["Si", 0.3221, 0.1598, 0.5748], ["Si", 0.5006, 0.5029, 0.5745], ["Si", 0.6616, 0.8303, 0.5712], ["Si", 0.5002, 0.0021, 0.5731], ["Si", 0.6623, 0.3316, 0.5761], ["Si", 0.8333, 0.6689, 0.5743], ["Si", 0.8326, 0.1669, 0.5741], ["C", 0.1635, 0.6655, 0.5599], ["C", 0.3324, 0.0009, 0.5601], ["C", 0.162, 0.1665, 0.5599], ["C", 0.335, 0.5035, 0.5598], ["C", 0.4967, 0.8333, 0.5595], ["C", 0.4946, 0.3305, 0.5626], ["C", 0.667, 0.6659, 0.5598], ["C", 0.8309, 0.9991, 0.5602], ["C", 0.667, 0.1693, 0.561], ["C", 0.8321, 0.4993, 0.5627], ["C", 0.0004, 0.8364, 0.5612], ["C", 0.998, 0.3336, 0.5602], ["Si", 0.1658, 0.6661, 0.5208], ["Si", 0.3334, 0.0005, 0.5209], ["Si", 0.1657, 0.1661, 0.5206], ["Si", 0.3341, 0.501, 0.5206], ["Si", 0.499, 0.8332, 0.5204], ["Si", 0.499, 0.3324, 0.522], ["Si", 0.6668, 0.6661, 0.5207], ["Si", 0.8334, 0.0001, 0.5207], ["Si", 0.6669, 0.1678, 0.5213], ["Si", 0.8329, 0.4995, 0.522], ["Si", 0.9999, 0.834, 0.5211], ["Si", 0.9991, 0.3335, 0.5209], ["C", 0.1667, 0.5, 0.5078], ["C", 0.3333, 0.8333, 0.5078], ["C", 0.1667, 1.0, 0.5078], ["C", 0.3333, 0.3333, 0.5078], ["C", 0.5, 0.6667, 0.5078], ["C", 0.5, 0.1667, 0.5078], ["C", 0.6667, 0.5, 0.5078], ["C", 0.8333, 0.8333, 0.5078], ["C", 0.6667, 1.0, 0.5078], ["C", 0.8333, 0.3333, 0.5078], ["C", 0.0, 0.6667, 0.5078], ["C", 0.0, 0.1667, 0.5078], ["Si", 0.1667, 0.5, 0.4681], ["Si", 0.3333, 0.8333, 0.4681], ["Si", 0.1667, 1.0, 0.4681], ["Si", 0.3333, 0.3333, 0.4681], ["Si", 0.5, 0.6667, 0.4681], ["Si", 0.5, 0.1667, 0.4681], ["Si", 0.6667, 0.5, 0.4681], ["Si", 0.8333, 0.8333, 0.4681], ["Si", 0.6667, 1.0, 0.4681], ["Si", 0.8333, 0.3333, 0.4681], ["Si", 0.0, 0.6667, 0.4681], ["Si", 0.0, 0.1667, 0.4681], ["C", 0.1667, 0.6667, 0.4549], ["C", 0.3333, 0.0, 0.4549], ["C", 0.1667, 0.1667, 0.4549], ["C", 0.3333, 0.5, 0.4549], ["C", 0.5, 0.8333, 0.4549], ["C", 0.5, 0.3333, 0.4549], ["C", 0.6667, 0.6667, 0.4549], ["C", 0.8333, 0.0, 0.4549], ["C", 0.6667, 0.1667, 0.4549], ["C", 0.8333, 0.5, 0.4549], ["C", 0.0, 0.8333, 0.4549], ["C", 0.0, 0.3333, 0.4549], ["Si", 0.1667, 0.6667, 0.4154], ["Si", 0.3333, 0.0, 0.4154], ["Si", 0.1667, 0.1667, 0.4154], ["Si", 0.3333, 0.5, 0.4154], ["Si", 0.5, 0.8333, 0.4154], ["Si", 0.5, 0.3333, 0.4154], ["Si", 0.6667, 0.6667, 0.4154], ["Si", 0.8333, 0.0, 0.4154], ["Si", 0.6667, 0.1667, 0.4154], ["Si", 0.8333, 0.5, 0.4154], ["Si", 0.0, 0.8333, 0.4154], ["Si", 0.0, 0.3333, 0.4154], ["C", 1.0, 0.5, 0.4024], ["C", 0.1667, 0.8333, 0.4024], ["C", 0.0, 0.0, 0.4024], ["C", 0.1667, 0.3333, 0.4024], ["C", 0.3333, 0.6667, 0.4024], ["C", 0.3333, 0.1667, 0.4024], ["C", 0.5, 0.5, 0.4024], ["C", 0.6667, 0.8333, 0.4024], ["C", 0.5, 1.0, 0.4024], ["C", 0.6667, 0.3333, 0.4024], ["C", 0.8333, 0.6667, 0.4024], ["C", 0.8333, 0.1667, 0.4024], ["Si", 1.0, 0.5, 0.3628], ["Si", 0.1667, 0.8333, 0.3628], ["Si", 0.0, 0.0, 0.3628], ["Si", 0.1667, 0.3333, 0.3628], ["Si", 0.3333, 0.6667, 0.3628], ["Si", 0.3333, 0.1667, 0.3628], ["Si", 0.5, 0.5, 0.3628], ["Si", 0.6667, 0.8333, 0.3628], ["Si", 0.5, 1.0, 0.3628], ["Si", 0.6667, 0.3333, 0.3628], ["Si", 0.8333, 0.6667, 0.3628], ["Si", 0.8333, 0.1667, 0.3628], ["C", 0.1667, 0.6667, 0.3496], ["C", 0.3333, 0.0, 0.3496], ["C", 0.1667, 0.1667, 0.3496], ["C", 0.3333, 0.5, 0.3496], ["C", 0.5, 0.8333, 0.3496], ["C", 0.5, 0.3333, 0.3496], ["C", 0.6667, 0.6667, 0.3496], ["C", 0.8333, 0.0, 0.3496], ["C", 0.6667, 0.1667, 0.3496], ["C", 0.8333, 0.5, 0.3496], ["C", 0.0, 0.8333, 0.3496], ["C", 0.0, 0.3333, 0.3496], ["H", 0.1667, 0.6667, 0.3272], ["H", 0.3333, 0.0, 0.3272], ["H", 0.1667, 0.1667, 0.3272], ["H", 0.3333, 0.5, 0.3272], ["H", 0.5, 0.8333, 0.3272], ["H", 0.5, 0.3333, 0.3272], ["H", 0.6667, 0.6667, 0.3272], ["H", 0.8333, 0.0, 0.3272], ["H", 0.6667, 0.1667, 0.3272], ["H", 0.8333, 0.5, 0.3272], ["H", 0.0, 0.8333, 0.3272], ["H", 0.0, 0.3333, 0.3272], ["Si", 0.0031, 0.5025, 0.0025], ["Si", 0.1688, 0.8339, 0.0009], ["Si", 0.0021, 0.0022, 0.9992], ["Si", 0.1679, 0.3324, 0.9993], ["Si", 0.3349, 0.6647, 0.0001], ["Si", 0.3325, 0.1666, 0.9998], ["Si", 0.5031, 0.5019, 0.0002], ["Si", 0.6671, 0.8317, 0.0], ["Si", 0.4991, 1.0, 0.9991], ["Si", 0.6734, 0.3349, 0.9989], ["Si", 0.8315, 0.6681, 0.0001], ["Si", 0.8363, 0.1711, 0.0005], ["C", 0.1688, 0.6677, 0.0138], ["C", 0.3338, 0.0004, 0.0136], ["C", 0.1673, 0.1673, 0.0134], ["C", 0.3345, 0.4983, 0.0129], ["C", 0.5011, 0.8339, 0.0125], ["C", 0.5042, 0.3338, 0.0117], ["C", 0.6676, 0.6676, 0.0146], ["C", 0.8338, 0.002, 0.0122], ["C", 0.6677, 0.167, 0.0126], ["C", 0.8351, 0.5023, 0.0132], ["C", 0.0006, 0.834, 0.0123], ["C", 0.0023, 0.3353, 0.0138], ["Si", 0.1671, 0.6669, 0.0532], ["Si", 0.3333, 0.0001, 0.0527], ["Si", 0.1667, 0.1668, 0.0525], ["Si", 0.3336, 0.4995, 0.0525], ["Si", 0.5003, 0.8335, 0.0523], ["Si", 0.501, 0.3334, 0.0521], ["Si", 0.6667, 0.6669, 0.0532], ["Si", 0.8333, 0.0005, 0.0523], ["Si", 0.6666, 0.1666, 0.0524], ["Si", 0.8331, 0.5003, 0.0528], ["Si", 0.0001, 0.8337, 0.0524], ["Si", 0.0006, 0.3334, 0.0531], ["C", 0.1667, 0.5, 0.0658], ["C", 0.3333, 0.8333, 0.0658], ["C", 0.1667, 1.0, 0.0658], ["C", 0.3333, 0.3333, 0.0658], ["C", 0.5, 0.6667, 0.0658], ["C", 0.5, 0.1667, 0.0658], ["C", 0.6667, 0.5, 0.0658], ["C", 0.8333, 0.8333, 0.0658], ["C", 0.6667, 1.0, 0.0658], ["C", 0.8333, 0.3333, 0.0658], ["C", 0.0, 0.6667, 0.0658], ["C", 0.0, 0.1667, 0.0658], ["Si", 0.1667, 0.5, 0.1054], ["Si", 0.3333, 0.8333, 0.1054], ["Si", 0.1667, 1.0, 0.1054], ["Si", 0.3333, 0.3333, 0.1054], ["Si", 0.5, 0.6667, 0.1054], ["Si", 0.5, 0.1667, 0.1054], ["Si", 0.6667, 0.5, 0.1054], ["Si", 0.8333, 0.8333, 0.1054], ["Si", 0.6667, 1.0, 0.1054], ["Si", 0.8333, 0.3333, 0.1054], ["Si", 0.0, 0.6667, 0.1054], ["Si", 0.0, 0.1667, 0.1054], ["C", 0.1667, 0.6667, 0.1186], ["C", 0.3333, 0.0, 0.1186], ["C", 0.1667, 0.1667, 0.1186], ["C", 0.3333, 0.5, 0.1186], ["C", 0.5, 0.8333, 0.1186], ["C", 0.5, 0.3333, 0.1186], ["C", 0.6667, 0.6667, 0.1186], ["C", 0.8333, 0.0, 0.1186], ["C", 0.6667, 0.1667, 0.1186], ["C", 0.8333, 0.5, 0.1186], ["C", 0.0, 0.8333, 0.1186], ["C", 0.0, 0.3333, 0.1186], ["Si", 0.1667, 0.6667, 0.1581], ["Si", 0.3333, 0.0, 0.1581], ["Si", 0.1667, 0.1667, 0.1581], ["Si", 0.3333, 0.5, 0.1581], ["Si", 0.5, 0.8333, 0.1581], ["Si", 0.5, 0.3333, 0.1581], ["Si", 0.6667, 0.6667, 0.1581], ["Si", 0.8333, 0.0, 0.1581], ["Si", 0.6667, 0.1667, 0.1581], ["Si", 0.8333, 0.5, 0.1581], ["Si", 0.0, 0.8333, 0.1581], ["Si", 0.0, 0.3333, 0.1581], ["C", 1.0, 0.5, 0.1711], ["C", 0.1667, 0.8333, 0.1711], ["C", 0.0, 0.0, 0.1711], ["C", 0.1667, 0.3333, 0.1711], ["C", 0.3333, 0.6667, 0.1711], ["C", 0.3333, 0.1667, 0.1711], ["C", 0.5, 0.5, 0.1711], ["C", 0.6667, 0.8333, 0.1711], ["C", 0.5, 1.0, 0.1711], ["C", 0.6667, 0.3333, 0.1711], ["C", 0.8333, 0.6667, 0.1711], ["C", 0.8333, 0.1667, 0.1711], ["Si", 1.0, 0.5, 0.2108], ["Si", 0.1667, 0.8333, 0.2108], ["Si", 0.0, 0.0, 0.2108], ["Si", 0.1667, 0.3333, 0.2108], ["Si", 0.3333, 0.6667, 0.2108], ["Si", 0.3333, 0.1667, 0.2108], ["Si", 0.5, 0.5, 0.2108], ["Si", 0.6667, 0.8333, 0.2108], ["Si", 0.5, 1.0, 0.2108], ["Si", 0.6667, 0.3333, 0.2108], ["Si", 0.8333, 0.6667, 0.2108], ["Si", 0.8333, 0.1667, 0.2108], ["C", 0.1667, 0.6667, 0.224], ["C", 0.3333, 0.0, 0.224], ["C", 0.1667, 0.1667, 0.224], ["C", 0.3333, 0.5, 0.224], ["C", 0.5, 0.8333, 0.224], ["C", 0.5, 0.3333, 0.224], ["C", 0.6667, 0.6667, 0.224], ["C", 0.8333, 0.0, 0.224], ["C", 0.6667, 0.1667, 0.224], ["C", 0.8333, 0.5, 0.224], ["C", 0.0, 0.8333, 0.224], ["C", 0.0, 0.3333, 0.224], ["H", 0.1667, 0.6667, 0.2464], ["H", 0.3333, 0.0, 0.2464], ["H", 0.1667, 0.1667, 0.2464], ["H", 0.3333, 0.5, 0.2464], ["H", 0.5, 0.8333, 0.2464], ["H", 0.5, 0.3333, 0.2464], ["H", 0.6667, 0.6667, 0.2464], ["H", 0.8333, 0.0, 0.2464], ["H", 0.6667, 0.1667, 0.2464], ["H", 0.8333, 0.5, 0.2464], ["H", 0.0, 0.8333, 0.2464], ["H", 0.0, 0.3333, 0.2464], ["Si", 0.1521, 0.8093, 0.7832], ["Ga", 0.0714, 0.6754, 0.6828], ["Ga", 0.9462, 0.7356, 0.8587], ["O", 0.3254, 0.1575, 0.966], ["O", 0.9982, 0.0054, 0.9654], ["Ga", 0.1352, 0.1983, 0.6287], ["Si", 0.3122, 0.4796, 0.8656], ["O", 0.8557, 0.2036, 0.9655], ["Ga", 0.8853, 0.5715, 0.7415], ["O", 0.2798, 0.5201, 0.7224], ["O", 0.4906, 0.7957, 0.6508], ["O", 0.5918, 0.3195, 0.7163], ["O", 0.8168, 0.0252, 0.7484], ["O", 0.2922, 0.9254, 0.7665], ["Si", 0.9145, 0.4058, 0.8369], ["O", 0.8088, 0.6649, 0.9659], ["O", 0.0569, 0.2936, 0.6522], ["O", 0.6549, 0.8279, 0.6055], ["O", 0.5205, 0.0138, 0.6858], ["O", 0.8447, 0.2324, 0.7043], ["O", 0.0499, 0.42, 0.8156], ["Si", 0.6298, 0.6524, 0.8867], ["O", 0.5487, 0.2425, 0.7697], ["O", 0.5946, 0.0567, 0.736], ["O", 0.3337, 0.6487, 0.8559], ["O", 0.8354, 0.153, 0.608], ["O", 0.2732, 0.1308, 0.6079], ["O", 0.1354, 0.5567, 0.668], ["O", 0.894, 0.3683, 0.9191], ["O", 0.4273, 0.8931, 0.8791], ["O", 0.2331, 0.8117, 0.7021], ["Ga", 0.7989, 0.9798, 0.6243], ["Si", 0.3384, 0.2181, 0.6754], ["O", 0.0188, 0.496, 0.6093], ["Si", 0.6478, 0.3441, 0.644], ["O", 0.2994, 0.9912, 0.9129], ["Si", 0.5587, 0.3649, 0.7465], ["Ga", 0.1853, 0.6899, 0.8443], ["O", 0.2187, 0.4348, 0.7756], ["Ga", 0.178, 0.6639, 0.949], ["O", 0.1771, 0.4204, 0.8858], ["Si", 0.9782, 0.9505, 0.8091], ["O", 0.4826, 0.2812, 0.6555], ["O", 0.1804, 0.3492, 0.6052], ["Ga", 0.6492, 0.1952, 0.7041], ["O", 0.6576, 0.6581, 0.92], ["Ga", 0.1606, 0.9469, 0.6335], ["O", 0.1789, 0.8279, 0.966], ["O", 0.3359, 0.0951, 0.6961], ["O", 0.1584, 0.812, 0.8692], ["Ga", 0.6138, 0.9029, 0.6783], ["O", 0.8452, 0.686, 0.6081], ["O", 0.1783, 0.8301, 0.6069], ["Ga", 0.8748, 0.2308, 0.6652], ["Ga", 0.1616, 0.3149, 0.8101], ["Ga", 0.6585, 0.9209, 0.8001], ["O", 0.3211, 0.6542, 0.9665], ["Ga", 0.484, 0.0307, 0.7683], ["O", 0.9968, 0.7716, 0.6548], ["Ga", 0.3376, 0.0125, 0.9494], ["O", 0.7138, 0.3438, 0.9647], ["O", 0.7515, 0.5124, 0.652], ["O", 0.4893, 0.0033, 0.9653], ["O", 0.5519, 0.843, 0.7672], ["O", 0.8986, 0.3466, 0.761], ["Ga", 0.7291, 0.28, 0.7853], ["Ga", 0.5238, 0.6505, 0.6341], ["Ga", 0.0739, 0.4887, 0.7782], ["O", 0.3121, 0.3328, 0.6911], ["O", 0.5236, 0.5215, 0.9663], ["Si", 0.2763, 0.8547, 0.8953], ["O", 0.3384, 0.5126, 0.6493], ["Si", 0.4942, 0.812, 0.8609], ["O", 0.5425, 0.8692, 0.8305], ["O", 0.1562, 0.3236, 0.9655], ["O", 0.4678, 0.5174, 0.879], ["Si", 0.8572, 0.3483, 0.9512], ["O", 0.2045, 0.7455, 0.8087], ["O", 0.6183, 0.8364, 0.7122], ["O", 0.6552, 0.3238, 0.6105], ["O", 0.6116, 0.7911, 0.8782], ["O", 0.9966, 0.8975, 0.8399], ["O", 0.5142, 0.5192, 0.608], ["O", 0.9183, 0.5899, 0.7059], ["O", 0.9891, 0.0097, 0.6106], ["Si", 0.8267, 0.6786, 0.642], ["O", 0.7111, 0.508, 0.7571], ["Si", 0.6477, 0.9312, 0.7401], ["O", 0.7864, 0.3844, 0.8166], ["Ga", 0.38, 0.8443, 0.6271], ["O", 0.7171, 0.2623, 0.6625], ["O", 0.9734, 0.1474, 0.9109], ["Ga", 0.9833, 0.3016, 0.8936], ["O", 0.983, 0.5747, 0.849], ["O", 0.6379, 0.087, 0.7939], ["O", 0.1856, 0.1099, 0.6564], ["O", 0.5015, 0.0004, 0.6069], ["O", 0.4123, 0.3801, 0.7487], ["Ga", 0.1607, 0.4908, 0.6315], ["Ga", 0.2633, 0.4786, 0.6848], ["O", 0.765, 0.6494, 0.8723], ["Si", 0.6643, 0.6648, 0.9531], ["O", 0.3032, 0.9229, 0.6527], ["Ga", 0.9296, 0.208, 0.7367], ["O", 0.0398, 0.8668, 0.788], ["O", 0.2932, 0.3927, 0.8371], ["O", 0.6665, 0.8091, 0.9659], ["O", 0.001, 0.5013, 0.9664], ["O", 0.8902, 0.2921, 0.8606], ["O", 0.0746, 0.1254, 0.8046], ["O", 0.3247, 0.6692, 0.6073], ["O", 0.7883, 0.0284, 0.6607], ["O", 0.2109, 0.7057, 0.913], ["Ga", 0.0288, 0.1628, 0.9457], ["O", 0.0516, 0.645, 0.7657], ["Si", 0.3455, 0.9551, 0.6863], ["Si", 0.2649, 0.3923, 0.7431], ["O", 0.8105, 0.8957, 0.8033], ["O", 0.1139, 0.2454, 0.7366], ["O", 0.718, 0.7389, 0.6503]]}, "structure_after_r2scan": {"lattice_angstrom": [[9.228, 5.328, 0.0], [-9.228, 5.328, 0.0], [0.0, 0.0, 47.782]], "sites_fractional": [["Si", 0.0028, 0.5004, 0.5748], ["Si", 0.1661, 0.8347, 0.5725], ["Si", 0.9975, 0.0011, 0.5731], ["Si", 0.1643, 0.3341, 0.572], ["Si", 0.3298, 0.666, 0.5722], ["Si", 0.328, 0.168, 0.5743], ["Si", 0.5002, 0.5012, 0.5744], ["Si", 0.6647, 0.8311, 0.572], ["Si", 0.4997, 0.001, 0.5731], ["Si", 0.6631, 0.3285, 0.5752], ["Si", 0.8318, 0.6655, 0.5749], ["Si", 0.8334, 0.1685, 0.5735], ["C", 0.165, 0.6675, 0.5598], ["C", 0.3329, 0.0027, 0.5605], ["C", 0.1626, 0.1665, 0.5599], ["C", 0.3329, 0.5004, 0.5604], ["C", 0.4978, 0.8322, 0.5601], ["C", 0.499, 0.3332, 0.5617], ["C", 0.6669, 0.6655, 0.5604], ["C", 0.8316, 1.0, 0.5601], ["C", 0.6663, 0.1669, 0.5605], ["C", 0.8321, 0.4983, 0.5626], ["C", 0.9973, 0.8335, 0.5612], ["C", 0.9986, 0.3342, 0.56], ["Si", 0.1662, 0.6665, 0.5207], ["Si", 0.3336, 0.0009, 0.5211], ["Si", 0.1656, 0.1663, 0.5206], ["Si", 0.3335, 0.5001, 0.5208], ["Si", 0.4993, 0.833, 0.5206], ["Si", 0.5, 0.3332, 0.5216], ["Si", 0.6669, 0.666, 0.521], ["Si", 0.8333, 0.0002, 0.5207], ["Si", 0.6666, 0.167, 0.521], ["Si", 0.8329, 0.4994, 0.5219], ["Si", 0.999, 0.8333, 0.5211], ["Si", 0.9994, 0.3335, 0.5208], ["C", 0.1667, 0.5, 0.5078], ["C", 0.3333, 0.8333, 0.5078], ["C", 0.1667, 1.0, 0.5078], ["C", 0.3333, 0.3333, 0.5078], ["C", 0.5, 0.6667, 0.5078], ["C", 0.5, 0.1667, 0.5078], ["C", 0.6667, 0.5, 0.5078], ["C", 0.8333, 0.8333, 0.5078], ["C", 0.6667, 1.0, 0.5078], ["C", 0.8333, 0.3333, 0.5078], ["C", 0.0, 0.6667, 0.5078], ["C", 0.0, 0.1667, 0.5078], ["Si", 0.1667, 0.5, 0.4681], ["Si", 0.3333, 0.8333, 0.4681], ["Si", 0.1667, 1.0, 0.4681], ["Si", 0.3333, 0.3333, 0.4681], ["Si", 0.5, 0.6667, 0.4681], ["Si", 0.5, 0.1667, 0.4681], ["Si", 0.6667, 0.5, 0.4681], ["Si", 0.8333, 0.8333, 0.4681], ["Si", 0.6667, 1.0, 0.4681], ["Si", 0.8333, 0.3333, 0.4681], ["Si", 0.0, 0.6667, 0.4681], ["Si", 0.0, 0.1667, 0.4681], ["C", 0.1667, 0.6667, 0.4549], ["C", 0.3333, 0.0, 0.4549], ["C", 0.1667, 0.1667, 0.4549], ["C", 0.3333, 0.5, 0.4549], ["C", 0.5, 0.8333, 0.4549], ["C", 0.5, 0.3333, 0.4549], ["C", 0.6667, 0.6667, 0.4549], ["C", 0.8333, 0.0, 0.4549], ["C", 0.6667, 0.1667, 0.4549], ["C", 0.8333, 0.5, 0.4549], ["C", 0.0, 0.8333, 0.4549], ["C", 0.0, 0.3333, 0.4549], ["Si", 0.1667, 0.6667, 0.4154], ["Si", 0.3333, 0.0, 0.4154], ["Si", 0.1667, 0.1667, 0.4154], ["Si", 0.3333, 0.5, 0.4154], ["Si", 0.5, 0.8333, 0.4154], ["Si", 0.5, 0.3333, 0.4154], ["Si", 0.6667, 0.6667, 0.4154], ["Si", 0.8333, 0.0, 0.4154], ["Si", 0.6667, 0.1667, 0.4154], ["Si", 0.8333, 0.5, 0.4154], ["Si", 0.0, 0.8333, 0.4154], ["Si", 0.0, 0.3333, 0.4154], ["C", 1.0, 0.5, 0.4024], ["C", 0.1667, 0.8333, 0.4024], ["C", 0.0, 0.0, 0.4024], ["C", 0.1667, 0.3333, 0.4024], ["C", 0.3333, 0.6667, 0.4024], ["C", 0.3333, 0.1667, 0.4024], ["C", 0.5, 0.5, 0.4024], ["C", 0.6667, 0.8333, 0.4024], ["C", 0.5, 1.0, 0.4024], ["C", 0.6667, 0.3333, 0.4024], ["C", 0.8333, 0.6667, 0.4024], ["C", 0.8333, 0.1667, 0.4024], ["Si", 1.0, 0.5, 0.3628], ["Si", 0.1667, 0.8333, 0.3628], ["Si", 0.0, 0.0, 0.3628], ["Si", 0.1667, 0.3333, 0.3628], ["Si", 0.3333, 0.6667, 0.3628], ["Si", 0.3333, 0.1667, 0.3628], ["Si", 0.5, 0.5, 0.3628], ["Si", 0.6667, 0.8333, 0.3628], ["Si", 0.5, 1.0, 0.3628], ["Si", 0.6667, 0.3333, 0.3628], ["Si", 0.8333, 0.6667, 0.3628], ["Si", 0.8333, 0.1667, 0.3628], ["C", 0.1667, 0.6667, 0.3496], ["C", 0.3333, 0.0, 0.3496], ["C", 0.1667, 0.1667, 0.3496], ["C", 0.3333, 0.5, 0.3496], ["C", 0.5, 0.8333, 0.3496], ["C", 0.5, 0.3333, 0.3496], ["C", 0.6667, 0.6667, 0.3496], ["C", 0.8333, 0.0, 0.3496], ["C", 0.6667, 0.1667, 0.3496], ["C", 0.8333, 0.5, 0.3496], ["C", 0.0, 0.8333, 0.3496], ["C", 0.0, 0.3333, 0.3496], ["H", 0.1667, 0.6667, 0.3272], ["H", 0.3333, 0.0, 0.3272], ["H", 0.1667, 0.1667, 0.3272], ["H", 0.3333, 0.5, 0.3272], ["H", 0.5, 0.8333, 0.3272], ["H", 0.5, 0.3333, 0.3272], ["H", 0.6667, 0.6667, 0.3272], ["H", 0.8333, 0.0, 0.3272], ["H", 0.6667, 0.1667, 0.3272], ["H", 0.8333, 0.5, 0.3272], ["H", 0.0, 0.8333, 0.3272], ["H", 0.0, 0.3333, 0.3272], ["Si", 0.0024, 0.5012, 0.0025], ["Si", 0.1683, 0.8329, 0.0008], ["Si", 0.0021, 0.0008, 0.9994], ["Si", 0.1684, 0.3323, 0.9995], ["Si", 0.3354, 0.6644, 0.0], ["Si", 0.332, 0.1654, 0.9995], ["Si", 0.5028, 0.5011, 0.0001], ["Si", 0.6671, 0.8312, 1.0], ["Si", 0.4995, 0.9995, 0.9991], ["Si", 0.6735, 0.334, 0.9987], ["Si", 0.8317, 0.6672, 0.0003], ["Si", 0.8361, 0.1699, 0.0005], ["C", 0.1685, 0.6668, 0.0136], ["C", 0.3336, 0.9997, 0.0134], ["C", 0.1676, 0.1667, 0.0133], ["C", 0.3351, 0.4983, 0.0129], ["C", 0.5015, 0.8336, 0.0124], ["C", 0.5037, 0.3329, 0.0113], ["C", 0.6675, 0.6669, 0.0145], ["C", 0.8339, 0.001, 0.0121], ["C", 0.6676, 0.1662, 0.0126], ["C", 0.835, 0.5016, 0.0131], ["C", 0.0006, 0.8329, 0.0124], ["C", 0.0024, 0.3346, 0.0138], ["Si", 0.167, 0.6667, 0.053], ["Si", 0.3332, 0.9999, 0.0526], ["Si", 0.1669, 0.1666, 0.0525], ["Si", 0.3337, 0.4994, 0.0524], ["Si", 0.5004, 0.8334, 0.0523], ["Si", 0.5009, 0.3331, 0.0519], ["Si", 0.6666, 0.6667, 0.0531], ["Si", 0.8332, 0.0003, 0.0523], ["Si", 0.6665, 0.1663, 0.0524], ["Si", 0.833, 0.5002, 0.0528], ["Si", 0.0001, 0.8335, 0.0524], ["Si", 0.0005, 0.3333, 0.053], ["C", 0.1667, 0.5, 0.0658], ["C", 0.3333, 0.8333, 0.0658], ["C", 0.1667, 1.0, 0.0658], ["C", 0.3333, 0.3333, 0.0658], ["C", 0.5, 0.6667, 0.0658], ["C", 0.5, 0.1667, 0.0658], ["C", 0.6667, 0.5, 0.0658], ["C", 0.8333, 0.8333, 0.0658], ["C", 0.6667, 1.0, 0.0658], ["C", 0.8333, 0.3333, 0.0658], ["C", 0.0, 0.6667, 0.0658], ["C", 0.0, 0.1667, 0.0658], ["Si", 0.1667, 0.5, 0.1054], ["Si", 0.3333, 0.8333, 0.1054], ["Si", 0.1667, 1.0, 0.1054], ["Si", 0.3333, 0.3333, 0.1054], ["Si", 0.5, 0.6667, 0.1054], ["Si", 0.5, 0.1667, 0.1054], ["Si", 0.6667, 0.5, 0.1054], ["Si", 0.8333, 0.8333, 0.1054], ["Si", 0.6667, 1.0, 0.1054], ["Si", 0.8333, 0.3333, 0.1054], ["Si", 0.0, 0.6667, 0.1054], ["Si", 0.0, 0.1667, 0.1054], ["C", 0.1667, 0.6667, 0.1186], ["C", 0.3333, 0.0, 0.1186], ["C", 0.1667, 0.1667, 0.1186], ["C", 0.3333, 0.5, 0.1186], ["C", 0.5, 0.8333, 0.1186], ["C", 0.5, 0.3333, 0.1186], ["C", 0.6667, 0.6667, 0.1186], ["C", 0.8333, 0.0, 0.1186], ["C", 0.6667, 0.1667, 0.1186], ["C", 0.8333, 0.5, 0.1186], ["C", 0.0, 0.8333, 0.1186], ["C", 0.0, 0.3333, 0.1186], ["Si", 0.1667, 0.6667, 0.1581], ["Si", 0.3333, 0.0, 0.1581], ["Si", 0.1667, 0.1667, 0.1581], ["Si", 0.3333, 0.5, 0.1581], ["Si", 0.5, 0.8333, 0.1581], ["Si", 0.5, 0.3333, 0.1581], ["Si", 0.6667, 0.6667, 0.1581], ["Si", 0.8333, 0.0, 0.1581], ["Si", 0.6667, 0.1667, 0.1581], ["Si", 0.8333, 0.5, 0.1581], ["Si", 0.0, 0.8333, 0.1581], ["Si", 0.0, 0.3333, 0.1581], ["C", 1.0, 0.5, 0.1711], ["C", 0.1667, 0.8333, 0.1711], ["C", 0.0, 0.0, 0.1711], ["C", 0.1667, 0.3333, 0.1711], ["C", 0.3333, 0.6667, 0.1711], ["C", 0.3333, 0.1667, 0.1711], ["C", 0.5, 0.5, 0.1711], ["C", 0.6667, 0.8333, 0.1711], ["C", 0.5, 1.0, 0.1711], ["C", 0.6667, 0.3333, 0.1711], ["C", 0.8333, 0.6667, 0.1711], ["C", 0.8333, 0.1667, 0.1711], ["Si", 1.0, 0.5, 0.2108], ["Si", 0.1667, 0.8333, 0.2108], ["Si", 0.0, 0.0, 0.2108], ["Si", 0.1667, 0.3333, 0.2108], ["Si", 0.3333, 0.6667, 0.2108], ["Si", 0.3333, 0.1667, 0.2108], ["Si", 0.5, 0.5, 0.2108], ["Si", 0.6667, 0.8333, 0.2108], ["Si", 0.5, 1.0, 0.2108], ["Si", 0.6667, 0.3333, 0.2108], ["Si", 0.8333, 0.6667, 0.2108], ["Si", 0.8333, 0.1667, 0.2108], ["C", 0.1667, 0.6667, 0.224], ["C", 0.3333, 0.0, 0.224], ["C", 0.1667, 0.1667, 0.224], ["C", 0.3333, 0.5, 0.224], ["C", 0.5, 0.8333, 0.224], ["C", 0.5, 0.3333, 0.224], ["C", 0.6667, 0.6667, 0.224], ["C", 0.8333, 0.0, 0.224], ["C", 0.6667, 0.1667, 0.224], ["C", 0.8333, 0.5, 0.224], ["C", 0.0, 0.8333, 0.224], ["C", 0.0, 0.3333, 0.224], ["H", 0.1667, 0.6667, 0.2464], ["H", 0.3333, 0.0, 0.2464], ["H", 0.1667, 0.1667, 0.2464], ["H", 0.3333, 0.5, 0.2464], ["H", 0.5, 0.8333, 0.2464], ["H", 0.5, 0.3333, 0.2464], ["H", 0.6667, 0.6667, 0.2464], ["H", 0.8333, 0.0, 0.2464], ["H", 0.6667, 0.1667, 0.2464], ["H", 0.8333, 0.5, 0.2464], ["H", 0.0, 0.8333, 0.2464], ["H", 0.0, 0.3333, 0.2464], ["Si", 0.1539, 0.7846, 0.7826], ["Ga", 0.0453, 0.6132, 0.6835], ["Ga", 0.9535, 0.7187, 0.8596], ["O", 0.3229, 0.1538, 0.9655], ["O", 0.0006, 0.0018, 0.9655], ["Ga", 0.1561, 0.1785, 0.6273], ["Si", 0.3219, 0.4744, 0.8648], ["O", 0.8558, 0.2009, 0.9655], ["Ga", 0.8871, 0.4956, 0.7429], ["O", 0.2655, 0.4648, 0.7177], ["O", 0.507, 0.7837, 0.6507], ["O", 0.5758, 0.2718, 0.7158], ["O", 0.8227, 0.0134, 0.751], ["O", 0.2936, 0.8884, 0.7645], ["Si", 0.9187, 0.3897, 0.837], ["O", 0.8097, 0.6639, 0.966], ["O", 0.0842, 0.2473, 0.6589], ["O", 0.6686, 0.8313, 0.6064], ["O", 0.5167, 0.9707, 0.6857], ["O", 0.8497, 0.2123, 0.7052], ["O", 0.0506, 0.396, 0.8154], ["Si", 0.6382, 0.6447, 0.8867], ["O", 0.5052, 0.1893, 0.7706], ["O", 0.598, 0.0344, 0.7351], ["O", 0.3492, 0.6439, 0.8542], ["O", 0.839, 0.1625, 0.6076], ["O", 0.3022, 0.1687, 0.6076], ["O", 0.0501, 0.4644, 0.6642], ["O", 0.8978, 0.3626, 0.9191], ["O", 0.4351, 0.8803, 0.88], ["O", 0.2224, 0.7417, 0.7002], ["Ga", 0.8105, 0.9942, 0.6229], ["Si", 0.336, 0.1534, 0.674], ["O", 0.0219, 0.4997, 0.6085], ["Si", 0.6454, 0.3043, 0.6431], ["O", 0.3059, 0.9839, 0.9126], ["Si", 0.5401, 0.3117, 0.746], ["Ga", 0.1948, 0.6786, 0.8447], ["O", 0.2263, 0.4159, 0.7748], ["Ga", 0.1767, 0.6613, 0.9495], ["O", 0.181, 0.4203, 0.8832], ["Si", 0.9867, 0.9338, 0.8096], ["O", 0.4805, 0.2113, 0.6549], ["O", 0.1632, 0.335, 0.6069], ["Ga", 0.6475, 0.1602, 0.7016], ["O", 0.6626, 0.659, 0.92], ["Ga", 0.1317, 0.8782, 0.6393], ["O", 0.1782, 0.8261, 0.9657], ["O", 0.3176, 0.0284, 0.696], ["O", 0.1685, 0.8023, 0.8686], ["Ga", 0.6397, 0.8831, 0.6777], ["O", 0.8372, 0.6706, 0.6095], ["O", 0.1696, 0.8308, 0.6063], ["Ga", 0.9092, 0.2446, 0.667], ["Ga", 0.1686, 0.2977, 0.8107], ["Ga", 0.6749, 0.9219, 0.8004], ["O", 0.3219, 0.6546, 0.9664], ["Ga", 0.4856, 0.9966, 0.7678], ["O", 0.9748, 0.7209, 0.6573], ["Ga", 0.3373, 0.0093, 0.9494], ["O", 0.715, 0.3421, 0.9645], ["O", 0.7302, 0.473, 0.6521], ["O", 0.4901, 0.0032, 0.9652], ["O", 0.5586, 0.8343, 0.7681], ["O", 0.919, 0.3435, 0.7588], ["Ga", 0.6993, 0.2727, 0.7869], ["Ga", 0.5176, 0.6271, 0.6362], ["Ga", 0.0881, 0.4757, 0.7793], ["O", 0.3322, 0.2847, 0.6882], ["O", 0.5242, 0.5213, 0.966], ["Si", 0.2833, 0.846, 0.8956], ["O", 0.3246, 0.5089, 0.6514], ["Si", 0.5062, 0.8084, 0.8604], ["O", 0.5557, 0.877, 0.8305], ["O", 0.1601, 0.3248, 0.9657], ["O", 0.475, 0.5103, 0.8791], ["Si", 0.8575, 0.3446, 0.9511], ["O", 0.2074, 0.7203, 0.8082], ["O", 0.6415, 0.8245, 0.7128], ["O", 0.655, 0.3071, 0.6094], ["O", 0.6254, 0.7835, 0.8759], ["O", 0.9986, 0.8775, 0.8403], ["O", 0.5073, 0.5091, 0.6082], ["O", 0.9, 0.544, 0.708], ["O", 0.992, 0.0107, 0.6094], ["Si", 0.8062, 0.6399, 0.6429], ["O", 0.7076, 0.4258, 0.7604], ["Si", 0.658, 0.9171, 0.7404], ["O", 0.7904, 0.3731, 0.8172], ["Ga", 0.4058, 0.8387, 0.6272], ["O", 0.725, 0.2343, 0.6621], ["O", 0.9923, 0.149, 0.911], ["Ga", 0.9898, 0.2973, 0.894], ["O", 0.9927, 0.5598, 0.8488], ["O", 0.6502, 0.0836, 0.7921], ["O", 0.185, 0.0581, 0.6545], ["O", 0.5043, 0.9984, 0.6072], ["O", 0.4145, 0.3571, 0.7476], ["Ga", 0.1605, 0.4854, 0.6295], ["Ga", 0.2448, 0.3908, 0.6817], ["O", 0.7722, 0.6347, 0.8732], ["Si", 0.6658, 0.6643, 0.9533], ["O", 0.2898, 0.862, 0.6532], ["Ga", 0.9361, 0.1917, 0.7373], ["O", 0.0497, 0.8505, 0.7888], ["O", 0.3051, 0.3866, 0.8363], ["O", 0.6672, 0.8082, 0.9658], ["O", 0.0002, 0.4987, 0.9661], ["O", 0.8921, 0.2768, 0.8609], ["O", 0.0874, 0.109, 0.8059], ["O", 0.3248, 0.6634, 0.6075], ["O", 0.8047, 0.025, 0.6603], ["O", 0.2091, 0.6966, 0.9131], ["Ga", 0.0423, 0.1618, 0.9462], ["O", 0.0528, 0.6209, 0.7662], ["Si", 0.3385, 0.8935, 0.6867], ["Si", 0.2625, 0.361, 0.7428], ["O", 0.8199, 0.8849, 0.8034], ["O", 0.114, 0.2088, 0.7386], ["O", 0.7011, 0.6988, 0.6539]]}, "definitions": "The barrier for holes is the channel's valence edge less the insulator's, and that for electrons is the insulator's conduction edge less the channel's. By our own rule, the glass's valence edge passes over one filled level for every 20 anions, which in oxides usually puts it 0.2 to 0.7 eV under the highest, and with nitrogen can put it further. Its conduction edge passes over up to as many empty levels that are spread over fewer than ten atoms.", "run_times": ["r²SCAN and HSE06 on the channel's crystal (8 atoms): 8 s on 16 vCPUs (Intel Xeon).", "melt, quench and vibrations of the glass with PET-MAD, 6 runs (116 atoms): 2,761 to 3,453 s each on 4 vCPUs (AMD EPYC).", "r²SCAN relaxation of the glass in the DFT code, 6 runs (116 atoms): 217 to 787 s each on 16 vCPUs (AMD EPYC, Intel Xeon).", "levels of the glass in the DFT code, once with HSE06 and twice with dielectric-dependent PBE0, 6 runs (116 atoms): 516 to 884 s each on 16 vCPUs (AMD EPYC, Intel Xeon).", "melt and quench of the insulator on the channel with PET-MAD, 10 runs (288 atoms): 755 to 1,846 s each on 16 vCPUs (AMD EPYC, Intel Xeon).", "r²SCAN relaxation of the stack in the DFT code, 10 runs (384 atoms): 167 to 517 s each on 16 vCPUs (AMD EPYC, Intel Xeon)."]}